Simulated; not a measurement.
{"reaction": "[Ir(NH₃)₅(H₂O)]⁴⁺ + e⁻ ⇌ [Ir(NH₃)₅(H₂O)]³⁺", "what": "Reduction of Ir(IV) with 5 × ammonia, at a net charge of +4, to Ir(III), with no proton", "ligand": {"name": "ammonia", "as_a_neutral_molecule": "NH₃", "SMILES_without_its_movable_protons,_and_with_its_donors_numbered": "[NH3:1]"}, "about": "An equilibrium in water at 25 °C and infinite dilution, of the sort that decides what wet etches, cleans and polishes dissolve and keep in solution. A complex here has one central atom, and is given in its lowest form found, with whatever number of bound waters that has. Ions and ligands are crossed to fill series, so many of these species would really precipitate, polymerise or react further, or form too slowly to be seen, and none of that is considered.", "series": ["Reduction of M(IV) with 5 × ammonia, at a net charge of +4, to M(III), with no proton", "Reduction of Ir(IV) with 5 × L, at a net charge of +4, to Ir(III), with no proton", "Reduction of Ir(IV) with n × ammonia, at a net charge of +4, to Ir(III), with no proton", "Reduction of Ir(IV) with 5 × ammonia, at a net charge of q, to Ir(III), with no proton"], "method": {"solvent": "There are two models of the water, both inside a continuum. The fuller one gives each solute 12 explicit outer waters, beyond any that are bound to its centre. The other has no outer waters. The continuum has no hydrogen bonds, and hydrates small or highly charged ions too weakly, so without outer waters a reaction that neutralises charge is often too favourable by many powers of ten.", "structures": "The learned potential OrbMol-v2, with a cheap continuum and corrections from DFT, searched the number of bound waters, the donors, the protons' places, the shape and the conformation. The lowest forms were then relaxed in B3LYP-D4 by PySCF, in C-PCM water with SMD's radii, with def2-SVP on H to F, def2-TZVP on heavier atoms (less the main groups' f functions), and diffuse functions on N, chalcogens and halogens. They were ranked by their free energy in ωB97M-V, the main method, less 8 kJ/mol for each bound water, which is our estimate of its gain from outer waters. The lowest was given outer waters, as were any close second and any likely form with one or two more bound waters, which may last only among outer ones. The lowest of those was then taken, by that method and the potential's vibrations, or by DFT's own where those were in doubt. It's used in every method. The model with no outer waters uses the form from which that cluster was begun, which needn't be its own lowest. Except under its clusters, a species is described below as it is with no outer waters.", "outer_waters": "The learned potential searched about 250 arrangements of the outer waters on that form, and B3LYP-D4 relaxed the whole of the likeliest cluster in which the solute keeps its protons and ligands. Its vibrations are from one-sided differences of DFT's forces, less the potential's estimate of their anharmonic error. A solute X has the chemical potential of X(H₂O)₁₂, less that of (H₂O)₁₂ at a twelfth of the liquid's concentration. One minimum so stands for the liquid's many arrangements. Bound waters may come off as it relaxes, which leaves more than 12 outer ones, and those further ones are subtracted at water's own chemical potential. The solute's conformation isn't searched again among the waters, so it may keep an inner hydrogen bond that they would really open. A free ligand, or an ion with only water's ligands, usually has the mean of two or three independent searches. Any CCSD(T) value with outer waters is ωB97M-V's, plus what CCSD(T) changes in the reaction without them, in which each proton is for this counted as H₃O⁺ less H₂O. There is none if a species has another form among the waters.", "free_energies": "All methods share the terms for nuclear motion: a rigid rotor with B3LYP-D4's unscaled harmonic vibrations, from differences of its forces, with Grimme's free-rotor entropy for modes under about 100 cm⁻¹. Small imaginary wavenumbers, which waters' nearly free turns often give, count as real. The terms include the spin's multiplicity and the symmetry number, which for a complex and its clusters is that of its donors on the nearest ideal polyhedron, halved if it's chiral and its ligand isn't. A linear complex has the whole molecule's, if that is larger. Other forms, conformers and orbital degeneracy aren't counted. Solutes are at 1 mol/L, and water is the pure liquid.", "energies": "Final energies are single points by PySCF, in the def2-TZVPD basis with density fitting, in SMD's continuum of water at 25 °C, with SMD18's radii for Br and I and at least 2 Å for each metal. Elements past Kr have def2's scalar-relativistic core potentials, and there is no other relativity, no spin–orbit coupling and no counterpoise correction. The second continuum is C-PCM, with 1.2 times the van der Waals radii (1.32 Å for H, and at least 2.4 Å for metals) and no surface tensions. The values in a vacuum are on the same structures. There most ions with two or more negative charges don't bind their last electrons, which only the basis holds in. Open shells are unrestricted. Several fillings of the centre's open shell were tried where its levels lie close.", "water": "With outer waters, a water molecule's chemical potential is the step from (H₂O)₁₂ to (H₂O)₁₃, by the means of about 16 searches of each. Without them, it's that of one molecule in the continuum, at 55.34 mol/L.", "protons": "With outer waters, the proton's chemical potential is calculated, as the step from (H₂O)₁₂ to H⁺(H₂O)₁₂. Without them it isn't calculated: its hydration free energy is −1112.5 kJ/mol, which Tissandier and colleagues derived from measurements (as given by Kelly, Cramer and Truhlar, J. Phys. Chem. B 111, 408).", "electrons": "The electron is at the standard hydrogen electrode, with H₂ gas at 1 bar calculated in the same method.", "properties": "Charges, spins and Wiberg's bond orders are of ωB97M-V's orbitals in SMD, in intrinsic atomic orbitals that are built on the free atoms' Hartree–Fock orbitals. The frontier levels are that calculation's too, where the lowest empty one is often a diffuse state, and the dipole is about the centre of mass.", "tests": "Of 464 species that were searched again with twice the starts, 13 came out over 14 kJ/mol lower with outer waters, which is 2.5 powers of ten in a constant, and 13 as much higher. The largest fall was 25 kJ/mol. Of 925 searches of outer waters on ions that had several, 1 ended over 25 kJ/mol above their middle one, or the lower of two. Such a stray is left out, but wouldn't be noticed in a complex with a ligand, which nearly always has only one. In 189 reactions with no outer waters, ωB97M-V/def2-QZVPPD was 2.9 kJ/mol from the main method on average (4.2% of their free energies' mean size). In 189 reactions with no outer waters, ωB97M-V by Psi4 was 0.9 kJ/mol from the main method on average (1.3% of their free energies' mean size).", "runs": "The runs below include those on rival forms, whose warnings needn't apply to the forms that are used."}, "results": [{"model": "with 12 outer waters", "equation": "[Ir(NH₃)₅(H₂O)]⁴⁺ + e⁻ ⇌ [Ir(NH₃)₅(H₂O)]³⁺", "known_error": "Against 76 potentials that were measured, or follow from measured constants, ωB97M-V's values with 12 outer waters were 0.20 V off on average (34% of their mean size), with a mean error of +0.12. The other methods' average misses were: PBE0-D3(BJ) 0.19, r²SCAN-D4 0.31, CCSD(T) 0.08 (on 12). Between like-charged cases that differ only in the ion or the ligand, the 104 changes were off by 35% of their measured mean size, and 96% of the 83 of 0.2 V or more had the right sign. Within one oxidation state, the 46 changes were off by 14% of their measured mean size, and 100% of the 35 of 0.2 V or more had the right sign. The check of ωB97M-V, whose marks were 0.3 V, 50% and 85%, was passed. For the 5 with this ligand, the mean error was +0.09, with a standard deviation of 0.03. Too few have this case's charges or this ion to give an error for those.", "scatter": "Independent searches of one solute's outer waters scatter by about 6 kJ/mol, which here is a standard deviation of about 0.08 in the value.", "standard potential against the hydrogen electrode, in V": {"ωB97M-V": 2.34, "PBE0-D3(BJ)": 2.15, "r²SCAN-D4": 1.91}, "agreement": "The 3 methods agree in sign, and span 0.43, or 18% of ωB97M-V's value. They share the structures and the model of the water, whose errors aren't in that spread."}, {"model": "with no outer waters", "equation": "[Ir(NH₃)₅(H₂O)]⁴⁺ + e⁻ ⇌ [Ir(NH₃)₅(H₂O)]³⁺", "known_error": "Against 76 potentials that were measured, or follow from measured constants, ωB97M-V's values with no outer waters were 0.47 V off on average (83% of their mean size), with a mean error of +0.43. The other methods' average misses were: PBE0-D3(BJ) 0.36, r²SCAN-D4 0.27, LC-ωPBE-D3(BJ) 0.44, CCSD(T) 0.29 (on 12). Between like-charged cases that differ only in the ion or the ligand, the 104 changes were off by 29% of their measured mean size, and 99% of the 83 of 0.2 V or more had the right sign. Within one oxidation state, the 46 changes were off by 18% of their measured mean size, and 100% of the 35 of 0.2 V or more had the right sign. The check of ωB97M-V, whose marks were 0.3 V, 50% and 85%, was missed. For the 5 with this ligand, the mean error was +0.44, with a standard deviation of 0.12. Too few have this case's charges or this ion to give an error for those.", "standard potential against the hydrogen electrode, in V": {"ωB97M-V": 3.11, "PBE0-D3(BJ)": 2.79, "r²SCAN-D4": 2.56, "LC-ωPBE-D3(BJ)": 2.81}, "agreement": "The 4 methods agree in sign, and span 0.55, or 18% of ωB97M-V's value. They share the structures and the model of the water, whose errors aren't in that spread.", "in_another_continuum": {"ωB97M-V in C-PCM": 3.5}}], "free_energy's_parts_kJ_per_mol, with H₂ as the reductant": {"ωB97M-V energy in a vacuum": -608.2, "ωB97M-V SMD solvation": 1438.3, "the protons' cited hydration": -1112.5, "B3LYP-D4 nuclear motion, with spin and symmetry": -17.2, "total with no outer waters": -299.7, "ωB97M-V change to the model with outer waters": 73.5, "total with 12 outer waters": -226.2}, "species": [{"species": "[Ir(NH₃)₅(H₂O)]⁴⁺", "spin": "doublet", "spins_tried": ["doublet"], "ωB97M-V_⟨S²⟩": 0.753, "coordination_number": 6, "shape": "octahedral", "opposite_each_other": ["H₂O and NH₃", "NH₃ and NH₃", "NH₃ and NH₃"], "bonds_to_the_centre": [{"donor": "NH₃", "B3LYP-D4_lengths_Å": [2.051, 2.094, 2.096, 2.098, 2.099], "ωB97M-V_bond_orders": [0.57, 0.47, 0.47, 0.47, 0.47]}, {"donor": "H₂O", "B3LYP-D4_lengths_Å": [1.994], "ωB97M-V_bond_orders": [0.51]}], "ωB97M-V_charges_e": {"Ir": 1.63, "NH₃, on average": 0.4, "H₂O": 0.36}, "ωB97M-V_spin_on_the_centre": 0.92, "most_positive_proton": {"on": "O", "ωB97M-V_charge_e": 0.486, "B3LYP-D4_bond_length_Å": 0.979}, "ωB97M-V_levels_eV": {"highest filled": -12.566, "lowest empty": -4.181}, "ωB97M-V_dipole_D": 0.24, "ωB97M-V_SMD_solvation_energy_kJ_per_mol": -3263.0, "B3LYP-D4_zero_point_energy_kJ_per_mol": 593.1, "symmetry_number": 4, "searched": {"relaxations by the learned potential": 440, "constitutions ranked by DFT": 8, "forms that DFT began to relax": 14}, "B3LYP-D4_harmonic_wavenumbers_cm⁻¹": "71 78 103 112 126 141 178 203 213 222 226 240 252 263 291 299 486 490 517 524 534 571 800 804 818 826 834 838 868 881 902 917 926 1355 1367 1381 1383 1411 1562 1566 1568 1570 1573 1574 1577 1580 1596 1600 1606 3384 3403 3405 3406 3412 3468 3494 3496 3497 3501 3504 3512 3513 3518 3519 3608 3705", "B3LYP-D4_atoms_Å": "Ir 0.000 0.000 0.000; N -0.367 -2.003 -0.496; H -1.284 -2.326 -0.159; H 0.336 -2.609 -0.051; H -0.332 -2.198 -1.504; N 0.418 0.412 -2.015; H -0.098 -0.195 -2.664; H 0.199 1.381 -2.280; H 1.419 0.275 -2.209; N -1.960 0.488 -0.358; H -2.477 -0.254 -0.849; H -2.480 0.714 0.501; H -2.021 1.324 -0.960; N -0.459 -0.439 1.996; H -1.358 -0.931 2.089; H 0.256 -1.063 2.392; H -0.505 0.386 2.606; N 0.327 2.006 0.519; H 0.027 2.659 -0.217; H 1.331 2.175 0.667; H -0.155 2.289 1.382; O 1.919 -0.427 0.334; H 2.427 -0.122 1.114; H 2.481 -0.960 -0.265", "its_clusters_with_outer_waters": [{"hydrogen_bonds_given_to_the_outer_waters": 16, "hydrogen_bonds_taken_from_them": 0, "ωB97M-V_charge_on_them_e": 0.86, "B3LYP-D4_bonds_to_the_centre_Å": {"NH₃": [2.055, 2.091, 2.094, 2.094, 2.1], "H₂O": [1.972]}, "ωB97M-V_chemical_potential_less_that_with_no_outer_waters_kJ_per_mol": -88.3}], "the_first_cluster's_B3LYP-D4_atoms_Å": "Ir 0.000 0.000 0.000; N -0.422 -1.940 -0.686; H -1.433 -2.144 -0.691; H 0.036 -2.653 -0.096; H -0.065 -2.086 -1.641; N 0.550 0.588 -1.930; H 0.724 -0.212 -2.555; H -0.158 1.204 -2.358; H 1.422 1.139 -1.867; N -1.951 0.540 -0.355; H -2.559 -0.285 -0.522; H -2.354 1.078 0.431; H -2.011 1.146 -1.196; N -0.602 -0.553 1.927; H -1.540 -0.989 1.958; H 0.054 -1.242 2.337; H -0.631 0.244 2.569; N 0.449 1.936 0.661; H -0.255 2.642 0.391; H 1.339 2.227 0.228; H 0.573 1.988 1.683; O 1.874 -0.502 0.355; H 2.323 -0.275 1.258; H 2.358 -1.259 -0.162; O 1.309 -3.869 0.793; H 1.388 -3.436 1.678; H 1.277 -4.824 0.957; O -3.273 -1.789 2.262; H -3.927 -1.208 2.683; H -3.277 -2.599 2.798; O 2.881 -2.482 -0.846; H 3.837 -2.625 -0.760; H 2.431 -3.166 -0.278; O 2.824 -0.022 2.647; H 2.295 0.719 3.047; H 3.760 0.216 2.734; O -1.624 2.521 -2.447; H -1.700 3.171 -1.708; H -2.332 2.738 -3.071; O 1.312 -1.996 -3.098; H 2.008 -2.284 -2.469; H 1.387 -2.575 -3.870; O 1.406 -2.370 3.068; H 1.354 -2.717 3.971; H 2.065 -1.642 3.091; O -3.341 -1.980 -0.464; H -3.492 -2.010 0.510; H -4.184 -2.206 -0.884; O 1.160 1.906 3.555; H 1.554 2.725 3.895; H 0.568 1.600 4.261; O -1.660 3.895 -0.083; H -1.629 4.842 0.116; H -2.239 3.487 0.600; O 2.796 2.307 -1.108; H 3.009 3.138 -1.560; H 3.655 1.910 -0.897; O -2.960 2.302 1.767; H -3.905 2.390 1.969; H -2.516 2.309 2.629"}, {"species": "[Ir(NH₃)₅(H₂O)]³⁺", "spin": "singlet", "spins_tried": ["singlet"], "coordination_number": 6, "shape": "octahedral", "opposite_each_other": ["H₂O and NH₃", "NH₃ and NH₃", "NH₃ and NH₃"], "bonds_to_the_centre": [{"donor": "NH₃", "B3LYP-D4_lengths_Å": [2.065, 2.099, 2.104, 2.104, 2.105], "ωB97M-V_bond_orders": [0.53, 0.44, 0.44, 0.44, 0.44]}, {"donor": "H₂O", "B3LYP-D4_lengths_Å": [2.128], "ωB97M-V_bond_orders": [0.3]}], "ωB97M-V_charges_e": {"Ir": 1.17, "NH₃, on average": 0.32, "H₂O": 0.21}, "most_positive_proton": {"on": "O", "ωB97M-V_charge_e": 0.448, "B3LYP-D4_bond_length_Å": 0.974}, "ωB97M-V_levels_eV": {"highest filled": -10.16, "lowest empty": 0.521}, "ωB97M-V_dipole_D": 2.1, "ωB97M-V_SMD_solvation_energy_kJ_per_mol": -1824.8, "B3LYP-D4_zero_point_energy_kJ_per_mol": 592.4, "symmetry_number": 4, "searched": {"relaxations by the learned potential": 220, "constitutions ranked by DFT": 4, "forms that DFT began to relax": 7}, "B3LYP-D4_harmonic_wavenumbers_cm⁻¹": "42 49 60 75 94 110 177 198 202 213 217 227 245 248 258 410 458 460 504 513 529 610 746 754 760 802 822 826 835 844 851 856 871 1327 1340 1347 1356 1373 1587 1589 1590 1591 1592 1596 1601 1601 1606 1612 1633 3422 3424 3425 3426 3427 3516 3517 3519 3522 3523 3524 3524 3525 3525 3525 3712 3780", "B3LYP-D4_atoms_Å": "Ir 0.000 0.000 0.000; N -0.765 1.386 1.386; H -1.769 1.256 1.554; H -0.650 2.363 1.093; H -0.314 1.314 2.306; N 1.926 0.513 0.543; H 2.558 -0.296 0.534; H 2.345 1.209 -0.083; H 1.983 0.907 1.488; N 0.748 -1.397 -1.384; H -0.006 -1.862 -1.900; H 1.298 -2.144 -0.945; H 1.361 -0.974 -2.090; N -0.024 -1.476 1.499; H 0.109 -1.093 2.441; H 0.705 -2.188 1.378; H -0.917 -1.981 1.519; N -0.014 1.462 -1.506; H 0.737 1.342 -2.195; H 0.083 2.419 -1.148; H -0.894 1.439 -2.034; O -1.962 -0.525 -0.635; H -2.185 -1.470 -0.554; H -2.697 -0.048 -0.210", "its_clusters_with_outer_waters": [{"hydrogen_bonds_given_to_the_outer_waters": 10, "hydrogen_bonds_taken_from_them": 0, "ωB97M-V_charge_on_them_e": 0.46, "B3LYP-D4_bonds_to_the_centre_Å": {"NH₃": [2.076, 2.1, 2.102, 2.103, 2.105], "H₂O": [2.111]}, "ωB97M-V_chemical_potential_less_that_with_no_outer_waters_kJ_per_mol": -21.8}], "the_first_cluster's_B3LYP-D4_atoms_Å": "Ir 0.000 0.000 0.000; N -0.753 1.233 1.531; H -1.781 1.241 1.522; H -0.439 2.203 1.450; H -0.472 0.910 2.461; N 1.933 0.331 0.681; H 2.426 -0.546 0.872; H 2.507 0.837 -0.001; H 1.968 0.899 1.540; N 0.710 -1.205 -1.570; H 0.003 -1.307 -2.304; H 0.957 -2.154 -1.283; H 1.547 -0.799 -2.015; N -0.145 -1.654 1.286; H -0.224 -1.378 2.273; H 0.675 -2.273 1.208; H -0.966 -2.225 1.068; N 0.101 1.660 -1.287; H 0.730 1.518 -2.083; H 0.439 2.500 -0.797; H -0.820 1.879 -1.678; O -1.945 -0.359 -0.738; H -2.084 -1.340 -0.885; H -2.656 -0.049 -0.110; O 0.311 2.100 4.838; H -0.492 2.636 4.759; H 0.017 1.173 4.678; O 3.183 0.110 -2.486; H 3.275 1.013 -2.096; H 3.609 0.147 -3.355; O 2.238 -3.311 0.640; H 2.758 -3.921 1.184; H 2.899 -2.779 0.128; O 2.061 2.424 2.780; H 2.909 2.681 3.171; H 1.422 2.366 3.536; O -0.314 -0.537 4.157; H -1.175 -0.824 4.502; H 0.332 -1.090 4.625; O -5.428 2.412 -0.104; H -5.223 3.337 0.109; H -5.415 2.378 -1.074; O 4.077 -1.856 -0.762; H 4.719 -1.438 -0.169; H 3.786 -1.136 -1.372; O -2.123 -2.967 -1.199; H -1.305 -3.480 -0.979; H -2.846 -3.431 -0.751; O 0.100 -4.476 -0.650; H 0.910 -4.112 -0.219; H 0.417 -4.940 -1.440; O 3.414 2.531 -1.229; H 2.763 2.988 -0.643; H 4.278 2.673 -0.814; O 1.507 3.647 0.409; H 1.496 4.612 0.493; H 1.676 3.296 1.319; O -3.657 0.661 1.019; H -4.174 0.039 1.552; H -4.311 1.290 0.622"}], "run_times": ["a search by a learned potential (OrbMol-v2, with a cheap continuum), with single points and forces by B3LYP-D4 in C-PCM water in PySCF, 3 runs (27 atoms): 233 to 264 s each on 16 vCPUs (AMD EPYC).", "relaxation of the likeliest forms by B3LYP-D4 in C-PCM water, in PySCF, 3 runs (27 atoms): 490 to 1,729 s each on 8 vCPUs (AMD EPYC).", "a search by a learned potential (OrbMol-v2, with a cheap continuum), with single points by B3LYP-D4 in C-PCM water in PySCF (3 atoms): 18 s on 8 vCPUs (AMD EPYC).", "relaxation of the likeliest forms by B3LYP-D4 in C-PCM water, in PySCF (3 atoms): 17 s on 4 vCPUs (AMD EPYC).", "vibrations by B3LYP-D4 in C-PCM water, in PySCF, 2 runs (2 to 3 atoms): 5 to 7 s each on 4 vCPUs (AMD EPYC).", "def2-TZVPD single points in PySCF, in four functionals in SMD water, and in ωB97M-V also in C-PCM and a vacuum, 8 runs (2 to 24 atoms): 5 to 701 s each on 4 vCPUs (AMD EPYC, Intel Xeon).", "vibrations by B3LYP-D4 in C-PCM water, in PySCF, 2 runs (24 atoms): 501 to 545 s each on 16 vCPUs (AMD EPYC).", "a search of outer waters by a learned potential (OrbMol-v2, with a cheap continuum), 2 runs (60 atoms): 714 to 1,374 s each on 32 vCPUs (AMD EPYC, Intel Xeon).", "relaxation with outer waters by B3LYP-D4 in C-PCM water, in PySCF, 2 runs (60 atoms): 968 to 1,401 s each on 16 vCPUs (AMD EPYC).", "vibrations with outer waters by B3LYP-D4 in C-PCM water, in PySCF, 7 runs (60 atoms): 1,550 to 2,221 s each on 32 vCPUs (AMD EPYC, Intel Xeon).", "def2-TZVPD single points in PySCF, in three functionals in SMD water, 2 runs (60 atoms): 1,226 to 2,102 s each on 16 vCPUs (AMD EPYC, Intel Xeon).", "relaxation by B3LYP-D4 in C-PCM water, in PySCF (2 atoms): 17 s on 4 vCPUs (AMD EPYC)."]}